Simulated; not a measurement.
{"formula": "BaPd(PO4)2", "space_group": "C2/m", "property": "point defect", "of": {"defect": "Ba on Pd's site"}, "method": {"name": "r²SCAN supercell at one k-point, searched from several starting structures in PBEsol, relaxed in VASP, given its energies by single points in our DFT code, corrected for its size, and set against HSE06's band edges", "program": "VASP 6.6.1 for the supercells' structures, with our DFT code for their energies, our DFT code for the band edges and the permittivity, and pydefect 0.10.1 for the correction", "known_error": "This sort of defect wasn't checked systematically, but donors' levels deeper than 0.1 eV were 0.4 eV from measured ones on average, and anion vacancies' 0.6 eV, and localised holes were up to 0.8 eV too deep; formation energies were 0.5 eV off for Schottky and Frenkel pairs, nearly all in halides, and a like calculation of neutral oxygen vacancies was 0.8 eV off. All those tests but the oxygen vacancies' had VASP's energies for the supercells, and not our DFT code's. The cells weren't relaxed again in our DFT code, which would usually change the energies only slightly. A capture's relaxation and emission peak are more sensitive to that."}, "notes": ["Charges from 0 to −2 were calculated, in a supercell of 96 atoms whose images lie 10.6 Å apart. There, at one mean-value k-point, away from Γ, VASP relaxed eleven defect structures with PBEsol, and then, with r²SCAN, the best at each charge that the defect held. A relaxation stops, often at its first step in the second functional, once it is predicted to gain under 4 meV more in the first or 8 meV in the second, and that gain is counted. One that runs out of steps may have up to 50 meV left. The size correction (after Kumagai and Oba) uses a static permittivity of 7.2 to 12.8 by axis.", "The remaining notes are on the crystal's structure and ground state.", "In our tests on compounds of Rh, Ir, Pd, Pt or Au with oxygen or a halogen, the gap in r²SCAN was typically 30 to 50% narrower than HSE06's, which may itself be too wide."], "caution": "Some of these results are doubtful; see the notes after them.", "values": {"host_band_gap_eV": 2.6, "stable_charges": [0, -1, -2], "further_charges_may_be_stable": true, "transition_levels": [{"charges": "0/-1", "above_valence_band_eV": null, "below_conduction_band_eV": null}, {"charges": "-1/-2", "above_valence_band_eV": 1.41, "below_conduction_band_eV": 1.2, "kind": "hole localised at the defect"}], "formation_energy_with_fermi_level_at_valence_band_top_eV": {"0": 4.89, "-1": 6.07, "-2": 7.47}, "formation_energy_with_fermi_level_in_mid_gap_eV": 4.76, "growth_for_these_energies": {"chemical_potentials_from_elements_at_0_K_eV": {"Ba": -8.46, "Pd": -1.33}, "in_equilibrium_with": ["solid BaPdP₂O₇ from the Materials Project", "solid Ba₂P₂O₇ from the Materials Project"]}, "opposite_growth": {"chemical_potentials_from_elements_at_0_K_eV": {"Ba": -8.95, "Pd": -1.33}, "in_equilibrium_with": ["solid BaPdP₂O₇ from the Materials Project", "solid PdO₂ (structure by analogy)", "solid PdP₂O₇ (structure by analogy)"], "adds_to_formation_energy_eV": 0.48}, "unpaired_electrons": {"0": 0, "-1": 1, "-2": 0}, "capture_of_a_carrier": {"charge_before": -1, "captures": "electron", "zero_phonon_line_eV": 1.19, "relaxation_energy_eV": 0.62, "mean_phonon_energy_meV": 96, "huang_rhys_factor": null, "classical_barrier_to_nonradiative_capture_eV": 0.13, "emission_peak_if_radiative_eV": null, "emission_width_at_300_K_eV": null}}, "structure": {"cell": {"a": 7.972, "b": 5.216, "c": 7.779, "beta": 95.59}, "sites": [["Ba", "2a", 0, 0, 0], ["Pd", "2c", 0, 0, 0.5], ["P", "4i", 0.3747, 0, 0.6963], ["O", "4i", 0.2471, 0, 0.5371], ["O", "4i", 0.3152, 0, 0.8753], ["O", "8j", 0.0098, 0.2577, 0.3118]], "relaxed_in": "r²SCAN", "starting_structure": "a calculated one from the Open Quantum Materials Database"}, "ground_state": {"method": "r²SCAN", "program": "our DFT code", "energy_above_hull_meV_per_atom": 2, "magnetic_order": "none"}, "notes_on_the_results": {"notes": ["Aligned by the mean electrostatic potential, HSE06's valence-band top lies 1.03 eV below r²SCAN's, and its conduction-band bottom 0.32 eV above r²SCAN's, whose gap is 1.25 eV with the supercell's settings. Unless it is said below, a deep level stays put while those edges move, so its depth changes by that edge's shift.", "The formation energies and levels are from single points in our DFT code with r²SCAN, at the same k-point, on the structures that VASP relaxed: the perfect cell's and the defect's at charges of 0, −1 and −2, and also as the trapped hole distorts it. The elements' energies are our DFT code's too, as the chemical potentials are. The structures, the spins, the orbitals that decide which states count and the relaxation that follows a capture are VASP's. So are r²SCAN's own gap and band edges above, and the energy by which the perfect crystal traps a carrier, which therefore compares only roughly with the energies here.", "The level (0/−1) isn't settled, since if the localised hole comes out too deep, it comes out too near the valence band. The crossing (0/−2) doesn't depend on that, and lies 1.29 eV above the valence-band top. At the level (−1/−2) the hole is localised on a pair of O that were 2.64 Å apart. Its energy is taken from the orbital that it empties, in the distorted cell with that orbital filled, since r²SCAN would spread it out, and moves with the valence-band top from r²SCAN to HSE06.", "At a charge of −2, it has 7 O at 2.44 to 2.97 Å, where Pd had 6 O at 1.96 to 1.99 Å, and lies 0.7 Å off the site, and 2 O atoms have moved 1.3 Å away from the defect's site. At a charge of 0, it has 9 O at 2.62 to 3.11 Å, where Pd had 6 O at 1.96 to 1.99 Å (of which 1 O is now 3.44 Å away), and lies 1.2 Å off the site, and 2 O atoms have moved 2.1 to 2.3 Å off their sites, and two O have formed a bond of 1.52 Å. At a charge of −1 the defect has the localised hole. It is shared by two O, which close from 2.64 to 2.37 Å and hold 49% and 26% of its orbital. Farther out, one O at 4.54 Å moves most, by 0.35 Å.", "By these energies the crystal can't form from O₂ at 1000 K and 1 bar (−1.10 eV for O), so the growth that needs the least of that gas is taken, whether or not it is the best.", "At a charge of −1 the defect can capture an electron from the conduction-band bottom, which frees 1.19 eV. The atoms then move, by 5.0 amu^½ Å in mass-weighted distance, and give 0.62 eV to phonons, so the emission peaks at 0.58 eV. Of that relaxation, 0.17 eV is the correction for the cell's size, mostly for the ions' polarisation beyond it. The motion and its forces are only those within the cell. By the forces that set off that motion, the phonons' mean energy is 96 meV, and so the Huang–Rhys factor is 6.4. That makes the band 0.57 eV wide at half its height in the cold, and 0.59 eV at 300 K. The two states' parabolas cross 0.13 eV up, which is the classical barrier to capture without light. Any error in HSE06's gap passes into these energies. Stiff modes rule the phonons' mean energy, and far softer ones the atoms' motion, so that Huang–Rhys factor can't be trusted. By these energies so much of what the capture frees goes to phonons that it would hardly give light, so its peak and width are only for information. The electron is taken from its band's edge, though by this method it first traps itself in this crystal, by 0.48 eV, which would lower the zero-phonon line by as much. In our tests in GaN, this method's emission peaks were 0.15 to 0.9 eV too low.", "No run was made at a positive charge, since the search stops where PBEsol shows no level of the defect's own for more holes, so such a state isn't ruled out.", "Whether the perfect crystal traps a hole as deeply isn't known.", "These numbers aren't settled, and are only for information. Counted from the valence-band top, the runs put the level (0/−1) at 1.18 eV.", "The supercell's shape and volume were held, and the strain around this Ba reaches its images, so the formation energies may be too high or too low.", "The charge −1 is stable by only 0.12 eV, which is within this method's error, so it may not be stable at all. This Ba has no valence electron left to give once the defect's charge is −2, so at 0 the further holes are on the host's atoms. Only the nearest neighbours are listed, so longer bonds may be left out. In such a compound of Pd, HSE06's gap may be too wide as well as too narrow, and the levels' depths err with it. The edges' error also passes into the formation energies of charged states, and of those with a shallow or localised carrier."]}, "run_times": {"this_property": ["Our DFT code, r²SCAN single point (12 atoms, 64 k-points): 9 s on 4 vCPUs (Intel Xeon).", "Our DFT code, HSE06 single point with band energies (12 atoms, 108 k-points, bands at 9 k-points): 4.3 min on 16 vCPUs (Intel Xeon).", "Our DFT code, r²SCAN single point with band energies (12 atoms, 108 k-points, bands at 4 k-points): 15 s on 4 vCPUs (Intel Xeon).", "Our DFT code, r²SCAN DFPT Γ-point phonons, permittivity and Born charges with their ground state (12 atoms, 96 k-points, further k-points of its own for the field's response): 31 s on 16 vCPUs (Intel Xeon).", "pydefect, finite-size charge corrections, 31 runs: 2 to 8 s each on 4 vCPUs, summing to 1.8 min.", "Our DFT code, r²SCAN single point, 5 runs (96 atoms, 1 k-point): from 2.1 min to 4.2 min (spin-polarised, charged cell) on 4 vCPUs (Intel Xeon), summing to 14 min.", "Our DFT code, r²SCAN single point with band energies (12 atoms, 108 k-points, bands at 18 k-points): 10 s on 4 vCPUs (Intel Xeon).", "Its runs, timed or not, include those on the perfect crystal, and any on an element, but not those behind its hull of competing phases."]}}